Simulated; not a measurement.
{"formula": "Mg3Ru2ZnSn3", "space_group": "P-62m", "property": "Mössbauer parameters", "of": {"nucleus": "119Sn"}, "method": {"name": "r²SCAN", "program": "dft", "known_error": "In our tests its isomer shifts missed 27 measured ones by 0.12 mm/s on average, and its splittings were typically a quarter off, and too large for tin(II)."}, "notes": ["The parameters are for atoms at rest. Velocities are for the γ ray of 23.87 keV. The splitting has the sign of eQVzz, for the excited level's tabulated quadrupole moment Q of −132 mb (Stone, IAEA, INDC(NDS)-0833, 2021).", "The isomer shift is against CaSnO₃ or SnO₂, from the density at the nucleus by a straight line that is fitted to the measured shifts of 27 sites. How well it ranks similar crystals hasn't been tested.", "Spin–orbit coupling is left out, which can move the gradients at and beside Sn. In our tests it moved some heavy elements' by next to nothing, and Bi's in Bi₂Se₃ by over half."], "structure": {"cell": {"a": 7.458, "c": 3.332}, "sites": [["Mg", "3f", 0.2784, 0, 0], ["Ru", "2c", "1/3", "2/3", 0], ["Zn", "1b", 0, 0, 0.5], ["Sn", "3g", 0.615, 0, 0.5]], "relaxed_in": "r²SCAN", "starting_structure": "a calculated one from the Alexandria database"}, "values": {"sites": {"Sn": {"isomer_shift_mm_per_s": 1.64, "quadrupole_splitting_mm_per_s": 0.7, "Vzz_1e21_V_per_m2": -8.36, "asymmetry": 0.32, "Vzz_axis": "at right angles to c"}}}, "ground_state": {"method": "r²SCAN", "program": "dft", "energy_above_hull_meV_per_atom": 127, "magnetic_order": "none"}, "notes_on_the_results": {"notes": ["By Löwdin's projections, Sn's valence shell holds 1.51 s and 3.25 p electrons, of which the p orbital along the axis of Vzz holds 1.09 electrons, and the two across it 1.08 each on average. These counts move charge from anions to cations, so they compare only between sites with like neighbours, and to about 0.03 electron. In our tests an imbalance of under 0.2 electron followed the gradient poorly. In a few test crystals an s electron was worth about +3.6 mm/s of shift, and a p electron −0.4."]}, "run_times": {"this_property": ["r²SCAN single point with electric field gradients (9 atoms, 3,025 k-points): 29 s on 16 vCPUs (Intel Xeon).", "r²SCAN single point with electric field gradients (9 atoms, 1,539 k-points): 74 s on 4 vCPUs (Intel Xeon).", "r²SCAN single point (9 atoms, 735 k-points): 53 s on 4 vCPUs (Intel Xeon).", "Together these used 16 vCPU-minutes."]}}